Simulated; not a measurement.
{"formula": "Mn2Fe4GeSi", "space_group": "R-3m", "property": "plasma frequency and Fermi velocity", "method": {"name": "r²SCAN", "program": "The DFT code and BoltzTraP2 26.3.1", "known_error": "In our tests on 28 metals, its plasma frequencies missed the measured ones by 13% in the median and were mostly too high, most of all in the magnets Fe and FeSn, at 1.7 and 2.6 times the measured."}, "notes": ["BoltzTraP2 interpolated the bands from 784 irreducible k-points. The sums over the Fermi surface are at 300 K, without spin–orbit coupling, averaged over magnetic domains. The plasma frequency is Drude's, unscreened. All electrons are taken to have one mean free path λ, which isn't calculated. Correlations that make electrons heavier are left out.", "These are the figures of the magnetic order that is given, and can change much with that order.", "The remaining notes are on the crystal's structure and ground state.", "r²SCAN puts the magnetic metals Cr, Fe and Co too low in energy beside many of their compounds, so one that has been made can seem unstable, most of all where that element is among its competing phases.", "A non-collinear magnetic order, of which none was calculated, may be lower.", "r²SCAN can give a metal moments that are too large, or that the real one lacks, and can choose the wrong order."], "caution": "The crystal's structure or ground state is in some doubt; see the notes after the results.", "values": {"plasma_frequency_eV": 2.59, "rms_fermi_velocity_1e5_m_per_s": 2.38, "resistivity_times_mean_free_path_1e-16_ohm_m2": 19.2, "lowest_plasma_frequency_eV": 2.16, "highest_plasma_frequency_eV": 2.78, "resistivity_times_mean_free_path_along_best_axis_1e-16_ohm_m2": 17.1, "resistivity_times_mean_free_path_along_worst_axis_1e-16_ohm_m2": 25.4}, "structure": {"cell": {"a": 4.038, "c": 19.811}, "sites": [["Mn", "6c", 0, 0, 0.2471], ["Fe", "6c", 0, 0, 0.1254], ["Fe", "6c", 0, 0, 0.3763], ["Ge", "3a", 0, 0, 0], ["Si", "3b", 0, 0, 0.5]], "relaxed_in": "r²SCAN", "starting_structure": "a calculated one from the Materials Project"}, "ground_state": {"method": "r²SCAN", "program": "dft", "energy_above_hull_meV_per_atom": 110, "magnetic_order": "antiferromagnetic"}, "notes_on_the_results": {"notes": ["The plasma frequency is 2.78 eV in the ab plane and 2.16 along c, with a root mean square of 2.59. On their own k-mesh, these sums have 0.53 states per eV and atom at the Fermi level.", "The resistivity times λ is 17.1 × 10⁻¹⁶ Ω m² in the ab plane and 25.4 along c, with a harmonic mean of 19.2.", "The remaining notes are on the crystal's structure and ground state.", "In its magnetic order, a distortion strains the crystal by up to 1.2% and shifts atoms by up to 0.06 Å, which is averaged out in the structure that is given."]}, "run_times": {"this_property": ["r²SCAN single point with band energies, 6 runs (16 atoms, 432 k-points, spin-polarised): from 39 s (bands at 113 k-points) to 77 s (bands at 320 k-points) on 16 vCPUs (AMD EPYC), summing to 6.0 min.", "BoltzTraP2, band interpolation and Boltzmann transport, 3 runs (16 atoms): from 6 s (16 bands, 113 irreducible k-points) to 9 s (16 bands, 784 irreducible k-points) on 4 vCPUs (AMD EPYC), summing to 22 s.", "Together these used 98 vCPU-minutes."]}}